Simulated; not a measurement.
{"material": "Fm-3m Pt(111) on R-3c GaF₃(0001)", "family": "metals on semiconductors and insulators", "design": {"substrate": "GaF3", "film": "Pt", "fit": 1}, "method": "One abrupt interface between two stoichiometric slabs in vacuum, at 0 K, with the film strained to the substrate. Indices are on the axes of each space group's standard setting. Each crystal was relaxed beforehand in r²SCAN+rVV10 in VASP. The learned potential PET-MAD ranked its faces and endings, and with D3 chose the arrangement, and but for magnetic metals and some other magnets set the film's thinning and inner displacements and each slab's far face, which DFT holds as they are. r²SCAN+rVV10 in our DFT code (PAW, 480 eV, dipole correction) relaxed up to 6 Å on each side of the interface, and the same atoms of each slab alone, for up to three pairs of endings. The values are those of the pair with the highest work of separation less the cost of its two cuts, which is the potential's less what the bare slabs gain in DFT. Band edges are those of the unstrained bulk crystals in HSE06, plus any spin–orbit shift from r²SCAN in VASP, lined up by the atoms' potentials in each slab's middle, and followed to the interface along any field there.", "check_against_measurements": {"summary": "The barriers were compared with published measurements on 249 pairs, whatever face was measured and with a pair's two barriers related by its measured gap, and were 0.45 eV off for electrons and 0.53 for holes (root mean square), with the largest misses on wide gaps. Their differences between two substrates under one metal beat predicting none, though for electrons only narrowly without the gaps of over 5 eV, but those between two metals on one substrate didn't: they were 0.44 eV off against 0.38, though 70% of those measured at 0.2 eV or more had the right sign. The works were compared with those of 62 pairs, mostly from liquid drops on ceramics or glass and then raised by 28% (the median by which the solid metals' calculated surface energies exceed their liquids' measured surface tensions), and were 0.76 J/m² too high on average, most of all on nitrides, SiC and diamond, and their differences were worse than predicting none (1.04 against 0.54 J/m²). The dipole is unchecked. Where two metals' barriers were calculated to differ by 0.65 eV or more, the measured difference was typically a third of that, so a ranking of metals is the calculation's, and may not hold in real contacts. The 25 electron barriers that were calculated at 0.6 eV or less, with 1.5 eV or more for holes, were 0.5 eV too low on average. About a fifth of the library was added after this comparison: most of its magnets, ordered alloys and semimetals, every crystal of over 24 atoms, and those with Pr, Nd or a noble gas. Eleven electron barriers with those metals, seven of them Cr's, were then 0.77 eV off, or 0.43 without Cr on BN, which was 2.2 eV too low. Three more were stopped unfinished.", "properties": {"electron barrier": {"bar": "missed, with an error in a change of substrate of 0.63 eV, against a bar of 0.40 and 1.31 for predicting no change", "least_change_taken_as_resolved": "0.65 eV"}, "hole barrier": {"bar": "missed, with an error in a change of substrate of 0.80 eV, against a bar of 0.40 and 1.71 for predicting no change", "least_change_taken_as_resolved": "0.8 eV"}}, "failed": {"a barrier's change between two metals on one substrate": "an error of 0.44 eV, against a bar of 0.40 and 0.38 for predicting no change", "work of separation": "an error in a change of 1.04 J/m², against a bar of 0.45 and 0.54 for predicting no change"}}, "known_limit": "Against measurements of liquid metals on crystals with a gap, this method's works of separation did worse than predicting no change. They are those of ideal, clean faces, and can be many times the measured ones, above all on diamond, SiC and nitrides. Our DFT code often warns that a k-mesh, which is shifted off Γ, lacks the crystal's symmetry. For 107 bulk crystals with that warning, the HSE06 gaps were within 0.1 eV of VASP's. Its effect on the slabs is untested.", "warnings": ["Nothing tests how far the two crystals would react in time, or whether this interface could be grown. Other faces, endings or oxygen contents can give very different values."], "caution": "Some of these results are doubtful; see the notes after them.", "substrate": {"formula": "GaF3", "space_group": "R-3c", "lattice_lengths_A": [4.829, 4.829, 13.186], "face": "(0001)", "cells_in_the_ending": 2, "outer_planes_before_relaxing": "F, Ga at 1.1 Å, F₅ at 2.2 Å", "on_the_relaxed_bare_face": "each element's outermost atom lies at a depth of 0.0 Å for F and 0.8 Å for Ga", "hse06_gap_eV": 7.76, "r2scan_rvv10_gap_without_spin_orbit_coupling_eV": 6.19, "spin_orbit_coupling_included": true, "bare_ionisation_energy_eV": 12.35, "bare_electron_affinity_eV": 4.59}, "film": {"formula": "Pt", "space_group": "Fm-3m", "lattice_lengths_A": [3.935, 3.935, 3.935], "face": "(111)", "cells_in_the_ending": 1, "outer_planes_before_relaxing": "Pt, Pt at 2.3 Å", "note": "The lattice lengths are the unstrained crystal's, and the bare levels the strained film's.", "bare_work_function_eV": 5.84}, "fit": "6 cells of Pt(111) on 2 of GaF₃(0001), with [1-21] along [11-20], in 40.4 Å² and 108 atoms; the film is strained by +0.2% and +0.2% in the plane and −0.1% along its normal", "values": {"electron_barrier_eV": 3.02, "hole_barrier_eV": 4.74, "work_of_separation_J_per_m2": 0.97, "shortest_distance_across_A": 2.16, "interface_dipole_eV": -1.77}, "standard_errors": {}, "definitions": {"electron_barrier_eV": "The substrate's conduction edge less the Fermi level.", "hole_barrier_eV": "The Fermi level less the substrate's valence edge.", "work_of_separation_J_per_m2": "The energy to part the interface into two relaxed slabs, with the film still strained.", "shortest_distance_across_A": "The shortest distance between an atom of the substrate and one of the film.", "interface_dipole_eV": "How far joining raises the film's levels against the substrate's, from where a common vacuum level puts them."}, "search": ["the learned potential PET-MAD, with D3's dispersion, relaxed 32 placings of 2 pairs of endings, and has a work of separation of 0.98 J/m² for this one", "GaF₃(0001) is made neutral by a partly filled outer plane, and ends, before relaxing and in 2 cells of its face, in F, Ga at 1.1 Å, F₅ at 2.2 Å"], "other_endings": ["in the same DFT with GaF₃ ending in F₃, Ga₂ at 1.1 Å, F₆ at 2.2 Å, which ranks 0.28 J/m² behind: electron barrier 2.05 eV, hole barrier 5.71 eV, dipole −2.27 eV and work of separation 0.83 J/m², with a bare ionisation energy of 13.82 eV for GaF₃ and Pt–F nearest across (its joined cell's furthest atom, of F, moved 0.61 Å; less sure, for a rearranged bare slab)"], "bonding": "shortest distance across 2.16 Å (Pt–F, the film's atom first); contacts within 1.17 times their covalent radii and 0.7 Å of both atoms' shortest: Pt–F 7.4 per nm² at 2.16–2.25 Å, Pt–Ga 7.4 per nm² at 2.51–2.58 Å", "structure": {"cell_A": [[-2.415, 4.182, 0.0], [-7.244, -4.182, 0.0], [0.0, 0.0, 48.0]], "symbols": "F Ga F F F F F Ga Ga F F F F F F Ga Ga F F F F F F Ga Ga F F F F F F Ga Ga F F F F F F Ga Ga F F F F F F Ga Ga F F F F F F Ga Ga F F F F F F Ga Ga F F F F F Ga F Pt Pt Pt Pt Pt Pt Pt Pt Pt Pt Pt Pt Pt Pt Pt Pt Pt Pt Pt Pt Pt Pt Pt Pt Pt Pt Pt Pt Pt Pt Pt Pt Pt Pt Pt Pt", "substrate_atoms": 72, "positions_from_the_learned_potential_A": [[-2.76, 1.76, 7.03], [-2.94, 1.62, 8.73], [-3.1, 3.18, 9.73], [-3.13, -0.04, 9.48], [-4.87, 1.7, 9.19], [-6.29, -0.96, 9.27], [-1.16, 1.67, 9.47], [-2.39, -1.31, 10.63], [-7.28, -1.47, 10.59], [-3.98, -1.25, 11.62], [-4.17, 1.43, 11.69], [-1.61, -0.07, 11.83], [-8.74, -1.25, 11.73], [-6.59, -2.88, 11.59], [-6.41, -0.15, 11.73], [-4.85, 0.01, 12.76], [-0.01, 0.01, 12.82], [-0.86, 1.29, 13.9], [-3.06, 2.79, 13.89], [-3.32, 0.14, 13.88], [-5.72, 1.26, 13.88], [-5.45, -1.4, 13.87], [-8.13, 0.14, 13.89], [-2.41, 1.39, 14.99], [-4.83, -2.79, 14.99], [-3.95, 1.52, 16.09], [-1.76, 0.0, 16.09], [-8.78, -1.52, 16.09], [-6.37, -2.66, 16.09], [-6.59, 0.0, 16.09], [-3.95, -1.52, 16.09], [-2.41, -1.39, 17.19], [-7.24, -1.39, 17.19], [-8.12, -0.13, 18.28], [-7.9, -2.79, 18.28], [-3.29, 2.92, 18.28], [-3.29, -0.13, 18.28], [-5.49, 1.39, 18.28], [-5.71, -1.27, 18.28], [-9.66, -0.0, 19.38], [-4.83, 0.0, 19.38], [-1.54, 0.13, 20.48], [-1.76, 2.79, 20.48], [-6.37, -2.92, 20.48], [-6.37, 0.13, 20.48], [-4.17, -1.39, 20.48], [-3.95, 1.27, 20.48], [-2.41, 1.39, 21.58], [-7.24, 1.39, 21.58], [-5.69, -1.49, 22.67], [-7.9, 0.01, 22.69], [-8.1, -2.65, 22.66], [-3.32, 2.6, 22.71], [-3.06, -0.01, 22.69], [-5.74, 1.52, 22.71], [-7.21, -1.39, 23.74], [-2.45, -1.39, 23.81], [-8.75, -1.3, 24.83], [-6.47, -2.77, 24.83], [-6.45, -0.16, 24.98], [-4.01, -1.24, 24.9], [-4.31, 1.37, 24.93], [-1.46, -0.1, 24.79], [-9.55, 0.03, 25.87], [-4.93, -0.04, 26.06], [-5.47, -1.38, 27.28], [-8.29, -0.06, 27.25], [-0.84, 1.35, 26.87], [-3.23, 2.82, 26.85], [-3.17, 0.03, 26.89], [-2.44, 1.46, 27.78], [-5.46, 1.24, 27.34], [-4.86, 2.62, 40.97], [-1.64, -0.17, 38.69], [-5.67, 1.23, 36.44], [-4.88, 2.62, 34.21], [-1.68, -0.05, 32.03], [-3.3, 2.88, 29.77], [-7.28, 1.23, 40.97], [-4.06, -1.56, 38.69], [-8.08, -0.17, 36.44], [-7.24, 1.18, 34.15], [-4.05, -1.57, 31.85], [-5.75, 1.53, 29.51], [-4.86, -0.16, 40.97], [-4.06, 1.23, 38.69], [-5.67, -1.56, 36.44], [-4.86, -0.21, 34.15], [-4.09, 1.31, 31.99], [-3.31, 0.07, 29.74], [-2.45, 4.02, 40.97], [-6.47, -2.96, 38.69], [-3.25, 2.62, 36.44], [-2.44, 4.04, 34.22], [-6.42, -2.93, 31.88], [-8.16, 0.17, 29.51], [-7.28, -1.56, 40.97], [-6.47, -0.17, 38.69], [-0.84, 1.23, 36.44], [-7.24, -1.58, 34.16], [-6.44, -0.18, 31.79], [-5.75, -1.21, 29.44], [-2.45, 1.23, 40.97], [-1.64, 2.62, 38.69], [-3.25, -0.17, 36.44], [-2.47, 1.26, 34.25], [-1.65, 2.72, 32.01], [-8.1, -2.67, 29.74]], "relaxed_positions_A": [[-2.76, 1.76, 7.03], [-2.94, 1.62, 8.73], [-3.1, 3.18, 9.73], [-3.13, -0.04, 9.48], [-4.87, 1.7, 9.19], [-6.29, -0.96, 9.27], [-1.16, 1.67, 9.47], [-2.39, -1.31, 10.63], [-7.28, -1.47, 10.59], [-3.98, -1.25, 11.62], [-4.17, 1.43, 11.69], [-1.61, -0.07, 11.83], [-8.74, -1.25, 11.73], [-6.59, -2.88, 11.59], [-6.41, -0.15, 11.73], [-4.85, 0.01, 12.76], [-0.01, 0.01, 12.82], [-0.86, 1.29, 13.9], [-3.06, 2.79, 13.89], [-3.32, 0.14, 13.88], [-5.72, 1.26, 13.88], [-5.45, -1.4, 13.87], [-8.13, 0.14, 13.89], [-2.41, 1.39, 14.99], [-4.83, -2.79, 14.99], [-3.95, 1.52, 16.09], [-1.76, 0.0, 16.09], [-8.78, -1.52, 16.09], [-6.37, -2.66, 16.09], [-6.59, 0.0, 16.09], [-3.95, -1.52, 16.09], [-2.41, -1.39, 17.19], [-7.24, -1.39, 17.19], [-8.12, -0.13, 18.28], [-7.9, -2.79, 18.28], [-3.29, 2.92, 18.28], [-3.29, -0.13, 18.28], [-5.49, 1.39, 18.28], [-5.71, -1.27, 18.28], [-9.66, 0.0, 19.38], [-4.83, 0.0, 19.38], [-1.54, 0.13, 20.48], [-1.76, 2.79, 20.48], [-6.37, -2.92, 20.48], [-6.37, 0.13, 20.48], [-4.17, -1.39, 20.48], [-3.95, 1.27, 20.48], [-2.41, 1.39, 21.58], [-7.24, 1.39, 21.58], [-5.7, -1.49, 22.66], [-7.89, 0.01, 22.67], [-8.1, -2.64, 22.65], [-3.32, 2.62, 22.69], [-3.06, -0.01, 22.67], [-5.74, 1.52, 22.7], [-7.22, -1.39, 23.74], [-2.45, -1.39, 23.8], [-8.76, -1.29, 24.82], [-6.49, -2.77, 24.82], [-6.44, -0.14, 24.95], [-4.02, -1.24, 24.86], [-4.3, 1.38, 24.9], [-1.46, -0.12, 24.78], [-9.56, 0.02, 25.88], [-4.93, -0.03, 26.04], [-5.5, -1.37, 27.23], [-8.27, -0.03, 27.22], [-0.85, 1.34, 26.84], [-3.19, 2.8, 26.85], [-3.19, 0.04, 26.86], [-2.43, 1.42, 27.83], [-5.5, 1.26, 27.29], [-4.78, 2.57, 40.95], [-1.56, -0.22, 38.67], [-5.59, 1.17, 36.42], [-4.82, 2.59, 34.21], [-1.62, -0.08, 32.05], [-3.3, 2.85, 29.8], [-7.2, 1.17, 40.95], [-3.98, -1.62, 38.67], [-8.0, -0.22, 36.42], [-7.14, 1.08, 34.11], [-3.98, -1.65, 31.83], [-5.76, 1.52, 29.47], [-4.78, -0.22, 40.95], [-3.98, 1.17, 38.67], [-5.59, -1.62, 36.42], [-4.78, -0.29, 34.13], [-4.04, 1.26, 32.02], [-3.3, 0.04, 29.77], [-2.37, 3.96, 40.95], [-6.39, -3.01, 38.67], [-3.17, 2.57, 36.42], [-2.36, 4.01, 34.22], [-6.34, -3.01, 31.85], [-8.18, 0.17, 29.47], [-7.2, -1.61, 40.95], [-6.39, -0.22, 38.67], [-0.76, 1.17, 36.42], [-7.14, -1.65, 34.14], [-6.35, -0.29, 31.73], [-5.76, -1.21, 29.36], [-2.37, 1.17, 40.95], [-1.56, 2.57, 38.67], [-3.17, -0.22, 36.42], [-2.4, 1.24, 34.25], [-1.6, 2.68, 32.03], [-8.1, -2.7, 29.77]], "largest_force_eV_per_A": 0.052}, "notes_on_the_results": {"warnings": ["GaF₃'s bare levels, and so the dipole, are those of its partly filled plane, and may be far from a real surface's. So may the line-up, where the crystals hardly bond.", "The joined cell has rearranged, moving an atom of F in GaF₃ by 2.5 Å, and another search could end elsewhere.", "Alone, the slab of GaF₃ has rearranged, moving an atom of F by 2.8 Å, much as in the joined cell. Its bare levels are that slab's, and the work is measured against it.", "The calculated cell of GaF₃ differs in shape from its measured one by over 5%, so the fit and the strains may not be the real crystal's."]}, "run_times": ["structure search with the learned potential PET-MAD and D3 (108 atoms): 359 s on 16 vCPUs (AMD EPYC).", "r²SCAN+rVV10 potentials and edges of a bulk crystal in our DFT code (8 atoms): 7 s on 16 vCPUs (AMD EPYC).", "HSE06 band edges of a bulk crystal in our DFT code (8 atoms): 15 s on 16 vCPUs (Intel Xeon).", "r²SCAN+rVV10 relaxation of a slab in our DFT code, 5 runs (36 to 108 atoms): 41 to 608 s each on 16 vCPUs (AMD EPYC, Intel Xeon).", "r²SCAN+rVV10 single point of a slab in our DFT code, 5 runs (36 to 108 atoms): 33 to 246 s each on 16 vCPUs (AMD EPYC, Intel Xeon)."]}